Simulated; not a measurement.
{"property": "migration barrier of a dopant or an impurity", "host": "InP", "host_structure": "zinc-blende", "guest": "Si", "defect": "interstitial Si", "charge": 2, "unpaired_electrons": 0, "choice_of_charge": "A rough first look in r²SCAN tried the charges +4, +2 and 0. This one was taken as the lowest of those over part of the gap. It needn't be the stable one at a given Fermi level.", "definition": "The highest point of the lowest path that was found on which the guest can travel without end in at least one direction, counted from the defect's lowest form (a form is a relaxed local minimum), at a fixed charge and spin. As for diffusion in equilibrium, the path needn't pass through that form, though a guest that starts there has to get out of it first. The guest may take a host atom's site while that atom stays beside it (within 3.3 Å for the lowest form, unless the path has a lower one, and about 4.7 Å on the way, or 0.3 Å more in the larger cell). It leaves out the energy to form the defect, and any trapping at others.", "method": "Plane-wave PAW DFT in our DFT code, on the host's r²SCAN lattice, with the supercell fixed and all atoms free. Forms were relaxed from many starts and joined by climbing-image elastic bands, in r²SCAN at 420 eV, in 64 sites with 2×2×2 k-points. The search then went on from its low forms and hops in 216 sites with one mean-value k-point. In all it took 196 relaxations and 134 bands in r²SCAN. r²SCAN's barrier is from single points on the deciding structures, at 520 eV with 2×2×2 k-points. HSE06's adds to each of those the change from r²SCAN to HSE06 in the 64-site cell, where both relaxed the forms and the bands. HSE06 had no search of its own. The barrier has no spin polarisation. Single points at 420 eV, with the searches' k-points, then tested the lowest form and the highest saddle against r²SCAN's triplet and, if that lay under 2.5 eV above, against a start with opposite spins. Warnings about magnetism can come from those. A charged cell has a uniform background, and no correction, which would nearly cancel in a barrier. There is no zero-point, thermal, spin–orbit or added dispersion term.", "known_errors": "Against measured barriers of interstitials, r²SCAN missed 13 in covalent semiconductors, mostly silicon, by 0.11 eV on average (at worst 0.75 too low); 5 of H, Li and He in TiO₂, SnO₂ and In₂O₃ by 0.42 eV on average (at worst 1.15 too low); and 10 loosely measured ones, most in nitrides, by 0.43 eV on average (at worst 1.15 too low). HSE06 did about as well. None was of a halogen or in HfO₂, ZrO₂ or Al₂O₃, and a measured barrier can include trapping or be along a harder direction. The search can miss a lower form or path. A second one, with other random starts and twice the effort, moved 3 of 97 barriers by over 0.1 eV. VASP, on the same structures, came within 0.02 eV of 18 r²SCAN barriers of closed-shell defects in hosts with a gap, on average, and 0.11 at worst.", "migration_barrier_eV": {"r2SCAN": 1.26, "HSE06": 1.3}, "r2SCAN_barrier_is_for_travel": "in all three dimensions", "directions": {"about": "These are r²SCAN's as relaxed, and those by extent count from form A. Directions and planes are in the conventional cell, and stand for their equivalents, which together may span more dimensions than one path does. All but the lowest had a lighter search, and so are upper bounds.", "r2SCAN_barriers_by_extent_of_travel_eV": {"in all three dimensions": 1.26}}, "path": {"about": "Structures and energies here are r²SCAN's as relaxed, before the final single points, and energies count from form A. A letter stands for all of a form's copies by symmetry, and a hop may be taken either way. Up to five of the lowest forms are listed, with those on the path. Other atoms than those named may lie well off their sites.", "forms": {"A": {"r2SCAN_energy_eV": 0.0, "is": "Si between the sites. Nearest to the guest are 4 P at 2.43 to 2.44 Å."}, "B": {"r2SCAN_energy_eV": 0.61, "is": "Si between the sites. Nearest to the guest are 3 P at 2.45 to 2.46 Å and 3 In at 2.82 Å."}, "C": {"r2SCAN_energy_eV": 0.67, "is": "Si 0.7 Å from a site of In, with a displaced In atom 2.4 Å from it. Nearest to the guest are 3 P at 2.28 Å and 1 In at 2.42 Å."}, "D": {"r2SCAN_energy_eV": 0.68, "is": "Si between the sites. Nearest to the guest are 3 P at 2.51 to 2.52 Å, 1 In at 2.64 Å and 3 In at 2.96 to 2.97 Å."}, "E": {"r2SCAN_energy_eV": 1.02, "is": "Si on a site of In, with a displaced In atom 3.1 Å from it. Nearest to the guest are 4 P at 2.30 to 2.40 Å."}, "F": {"r2SCAN_energy_eV": 1.18, "is": "Si between the sites. Nearest to the guest are 2 P at 2.15 to 2.27 Å and 1 In at 2.58 Å."}}, "hops": [{"hop": 1, "between": ["A", "F"], "largest_moves": "Si by 1.3 Å and P by 1.1 Å", "r2SCAN_energies_along_it_eV": [0.0, 0.14, 0.65, 1.1, 1.21, 1.23, 1.18]}, {"hop": 2, "between": ["F", "B"], "largest_moves": "Si by 1.4 Å and P by 1.2 Å", "r2SCAN_energies_along_it_eV": [1.18, 1.21, 1.26, 1.15, 0.89, 0.71, 0.61], "is_the_highest": true}, {"hop": 3, "between": ["B", "D"], "largest_moves": "Si by 0.7 Å", "r2SCAN_energies_along_it_eV": [0.61, 0.65, 0.7, 0.69, 0.68]}], "a_sequence_of_hops_that_repeats": [1, 2, 3, 3, 2, 1], "at_the_highest_saddle": "Nearest to the guest are 2 P at 2.17 to 2.32 Å and 1 In at 2.63 Å."}, "other_spins_with_energies_over_this_lowest_form": [{"unpaired_electrons": 2, "lowest_form_eV": {"r2SCAN_in_the_smaller_cell": 0.98}, "top_of_its_path_eV": {"r2SCAN_in_the_smaller_cell": 1.87}}], "r2SCAN_as_relaxed_by_sites_in_the_supercell_eV": {"64": 1.28, "216": 1.26, "64, for the larger cell's form and saddle": 1.32}, "structures": {"about": "The cells are the host's r²SCAN ones. The atoms are those within 4.5 Å of the guest, in Å from it, as r²SCAN relaxed them. The saddle needn't lie beside the lowest form.", "space_group": "F-43m (216)", "conventional_cell_ang": [[5.907, 0.0, 0.0], [0.0, 5.907, 0.0], [0.0, 0.0, 5.907]], "supercell_ang": [[0.0, -17.722, 0.0], [-17.722, 0.0, 0.0], [0.0, 0.0, -17.722]], "lowest_form": ["Si 0.00 0.00 0.00", "P 1.40 -1.40 -1.41", "P -1.41 -1.40 1.40", "P 1.41 1.41 1.41", "P -1.41 1.41 -1.41", "In 3.14 0.00 0.00", "In 0.00 0.00 3.14", "In 0.00 0.00 -3.14", "In 0.00 -3.14 0.00", "In 0.00 3.15 0.00", "In -3.15 0.00 0.00"], "highest_saddle": ["Si 0.00 0.00 0.00", "P -0.79 -2.02 -0.09", "P -0.20 1.05 -2.06", "In 1.39 0.30 2.21", "In -2.45 -0.22 -1.22", "P 2.85 1.49 0.50", "In 1.26 2.94 -0.90", "P -3.37 1.34 0.52", "In 1.20 -3.28 -1.21", "In -1.79 2.81 1.97", "P -0.36 1.46 3.59", "P 2.70 -1.66 -2.45", "In 1.18 -0.24 -3.90", "In -1.86 -3.13 2.00", "In 4.17 -0.15 -0.97", "P -0.33 4.31 0.52"]}, "warnings_in_any_run_including_those_set_aside": {"cutoff_below_recommended": "The cutoff of 420 eV is below the recommended 500 eV.", "neb_end_point": "The last end point has a residual force of 0.0503 eV/Å, so the barrier from this end point is underestimated.", "lost_moment": "An atom or the cell lost its initial magnetic moment.", "changed_spin": "The magnetic moment of an atom or the cell changed by 0.2 Bohr magnetons between two SCF runs.", "neb_electronic_states": "The barrier may be based on energies from two different electronic states."}, "run_times": ["a first look at one charge, with several r²SCAN relaxations side by side, in our DFT code (65 atoms): 645 s on 16 vCPUs (AMD EPYC).", "a stretch of the search, which is many r²SCAN relaxations and elastic bands, in our DFT code, 14 runs (65 atoms): 2,466 to 7,268 s each on 16 vCPUs (AMD EPYC).", "r²SCAN single point, in our DFT code, 6 runs (65 atoms): 24 to 54 s each on 16 vCPUs (AMD EPYC).", "a stretch of the search, which is many r²SCAN relaxations and elastic bands, in our DFT code, 2 runs (217 atoms): 4,568 to 6,264 s each on 32 vCPUs (AMD EPYC).", "r²SCAN single point, at the higher cutoff and on the finer mesh, in our DFT code, 5 runs (217 atoms): 369 to 419 s each on 16 vCPUs (AMD EPYC).", "relaxations in r²SCAN and then in HSE06, in our DFT code (65 atoms): 229 s on 16 vCPUs (AMD EPYC).", "elastic bands in r²SCAN and then in HSE06, with their ends' relaxations, in our DFT code, 4 runs (65 atoms): 1,088 to 1,915 s each on 16 vCPUs (AMD EPYC).", "HSE06 single point, in our DFT code (65 atoms): 187 s on 16 vCPUs (AMD EPYC).", "r²SCAN single points that test a closed shell against spin-polarised states, in our DFT code (217 atoms): 515 s on 32 vCPUs (AMD EPYC).", "r²SCAN and HSE06 single points that test a closed shell against spin-polarised states, in our DFT code, 2 runs (65 atoms): 1,198 to 1,261 s each on 16 vCPUs (AMD EPYC)."]}